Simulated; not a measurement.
{"formula": "PbSe", "space_group": "Fm-3m", "property": "self-trapping of a carrier as a small polaron", "of": {"carrier": "electron"}, "method": {"name": "r²SCAN+rVV10 supercell at one k-point, searched from several distortions in PBEsol, with the carrier's self-interaction avoided by taking its energy from an orbital of the distorted, neutral cell and its forces from a run with a twentieth of it", "program": "VASP 6.6.1, with our DFT code for the permittivities", "known_error": "In 34 cases in oxides and halides, of which only three were free holes, it agreed with measurement on whether a carrier traps itself."}, "notes": ["A starting distortion around a single atom was calculated for Pb, and for no other element.", "The values leave out spin–orbit coupling.", "The remaining notes are on the crystal's structure and ground state.", "Without spin–orbit coupling, the gap in r²SCAN+rVV10 of a compound of Pb, Bi or Po can be far wider than the real one, as it is in PbTe and Bi₂Te₃.", "With spin–orbit coupling a gap in r²SCAN+rVV10 is usually too narrow, so it needn't be nearer the real one than the gap without."], "structure": {"cell": {"a": 6.14}, "sites": [["Pb", "4a", 0, 0, 0], ["Se", "4b", 0.5, 0.5, 0.5]], "relaxed_in": "r²SCAN+rVV10", "starting_structure": "a measured one from the Crystallography Open Database"}, "values": {"trapping_energy_eV": 0.0}, "ground_state": {"method": "r²SCAN+rVV10", "program": "our DFT code", "energy_above_hull_meV_per_atom": 0, "magnetic_order": "none"}, "notes_on_the_results": {"notes": ["The supercell has 54 atoms, and its images lie 13.0 Å apart. In that cell, at one mean-value k-point, away from Γ, VASP relaxed two starting distortions with PBEsol, in which none bound the electron, and then the likeliest of them with r²SCAN+rVV10. In r²SCAN+rVV10, at that k-point, the undistorted cell's lowest empty orbital is 68% on Pb and 32% on Se, counting only what lies within spheres about the atoms, which would miss much of it if it is s-like.", "No self-trapped electron was found. From the likeliest starting structure it spread too far to count as localised in both functionals, even when the forces that it exerts on the atoms were artificially increased. So the trapping energy is given as 0. A large polaron, wider than the cell, isn't ruled out.", "The remaining notes are on the crystal's structure and ground state.", "An estimate puts this formula's other structure higher. It rests on a stored DFT result in our DFT code's r²SCAN+rVV10."]}, "run_times": {"this_property": ["Our DFT code, r²SCAN single point, 2 runs (2 atoms): 3 s (6×6×6 k-mesh) and 5 s (9×9×9 k-mesh) on 4 vCPUs.", "Our DFT code, r²SCAN single point with band energies, 2 runs (2 atoms, 7×7×7 k-mesh): 3 s (bands at 3 k-points) and 5 s (bands at 73 k-points) on 4 vCPUs (AMD EPYC).", "Our DFT code, r²SCAN DFPT Γ-point phonons, permittivity and Born charges with their ground state (2 atoms, 9×9×9 k-mesh, 9×9×9 k-mesh for the density and further k-points of its own for the field's response): 30 s on 4 vCPUs (Intel Xeon).", "Our DFT code, r²SCAN DFPT Γ-point phonons with their ground state (2 atoms, 14×14×14 k-mesh): 6 s on 16 vCPUs (AMD EPYC)."]}}